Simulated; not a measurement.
{"formula": "Hf4ZrC4", "space_group": "I4/m", "property": "surface energy and work function", "of": {"face": "(1 0 1)", "termination": "Hf, with C at 0.35 Å and Hf at 0.79 Å beneath it as cut"}, "method": {"name": "r²SCAN on a slab", "program": "dft", "known_error": "In our r²SCAN tests, work functions were 0.2 eV too low on average and up to 0.7 (37 faces of 16 crystals), and five elements' mean surface energies within 21% of measurement; compounds' are untested."}, "notes": ["The surface stress is rough: in our test on one face of a metal, it went from 0.8 to 1.9 N/m with the mesh and the thickness.", "The cut breaks 27.9 Hf–Hf (3.21 to 3.47 Å), 18.6 Hf–C (2.31 to 2.39 Å) and 12.4 Hf–Zr (3.37 Å) bonds per nm², for the two new faces together.", "The slab is bare and stoichiometric. A learned potential (PET-OMat) chose its cut and starting positions, from which r²SCAN relaxed it. A reconstruction may have been missed, and no other thickness was tried.", "The values leave out spin–orbit coupling."], "values": {"surface_energy_J_per_m2": 2.71, "work_function_eV": 3.15, "tensile_surface_stress_averaged_over_directions_N_per_m": 0.6, "outer_atoms_move_out_from_slab_middle_A": {"Hf": -0.16}}, "structure": {"cell": {"a": 7.398, "c": 4.618}, "sites": [["Hf", "8h", 0.1869, 0.3893, 0], ["Zr", "2a", 0, 0, 0], ["C", "8h", 0.0992, 0.7007, 0]], "relaxed_in": "r²SCAN", "starting_structure": "a calculated one from the Alexandria database", "slab": {"atoms": 27, "thickness_A": 11.8, "surface_cell": {"a": 5.72, "b": 5.72, "gamma": 80.6}}}, "ground_state": {"method": "r²SCAN", "program": "dft", "energy_above_hull_meV_per_atom": 28, "magnetic_order": "none"}, "run_times": {"this_property": ["The learned potential PET-OMat, first guess at the structure, which DFT may not use (9 atoms): 8 s on 4 vCPUs (AMD EPYC).", "The learned potential PET-OMat, screening and relaxations of candidate slabs, 3 runs (at most 112 atoms): from 26 s (1 face) to 2.3 min (14 faces) on 16 vCPUs, summing to 3.2 min.", "r²SCAN relaxation in a fixed cell (45 atoms, 25 k-points, cell with vacuum, 5 steps): 68 s on 4 vCPUs (Intel Xeon 6975P-C).", "r²SCAN relaxation in a fixed cell, 3 runs (cell with vacuum): from 57 s (27 atoms, 49 k-points, 5 steps) to 95 s (54 atoms, 32 k-points, 6 steps) on 16 vCPUs (AMD EPYC), summing to 3.8 min.", "r²SCAN single point, 2 runs: 87 s (45 atoms, 64 k-points, cell with vacuum) and 6.5 min (9 atoms, 1,856 k-points) on 4 vCPUs.", "r²SCAN single point, 6 runs: from 37 s (9 atoms, 1,700 k-points) to 2.0 min (54 atoms, 72 k-points, cell with vacuum) on 16 vCPUs (AMD EPYC), summing to 7.1 min.", "Together these used 4.4 vCPU-hours.", "These runs were for 4 cuts of its faces together."]}}